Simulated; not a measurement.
{"formula": "PdPtZn3Sn2", "space_group": "P6_3/mmc", "property": "band gap", "method": {"name": "HSE06, without phonons or spin–orbit coupling", "program": "dft", "known_error": "In our tests HSE06 closed several narrow gaps, of up to 0.3 eV, and an optical one of 0.75 eV. A zero can also be false where the real crystal has a lower symmetry."}, "notes": ["The remaining notes are on the crystal's structure and ground state.", "r²SCAN puts grey tin, the reference for Sn, about 0.1 eV per atom too far below white tin, the metal (against the real difference in Mehl et al., arXiv:2010.07168). So a metal's formation energy can be about 0.1 eV too high for each Sn atom, as our fit to measured intermetallics also finds, with a wide scatter. That changes its energy above the hull only where elemental Sn is a competing phase."], "values": {"band_gap_eV": 0.0, "band_gap_with_spin_orbit_eV": null}, "structure": {"cell": {"a": 4.335, "c": 15.599}, "sites": [["Pd", "2a", 0, 0, 0], ["Pt", "2c", "1/3", "2/3", 0.25], ["Zn", "2d", "1/3", "2/3", 0.75], ["Zn", "4e", 0, 0, 0.1687], ["Sn", "4f", "1/3", "2/3", 0.0729]], "relaxed_in": "r²SCAN", "starting_structure": "a calculated one, made by putting other elements into a structure from the Materials Project or the Crystallography Open Database and relaxing it with the learned potential PET-OMat"}, "ground_state": {"method": "r²SCAN", "program": "dft", "energy_above_hull_meV_per_atom": 9, "band_gap_eV": 0.0, "band_gap_with_spin_orbit_eV": 0.0, "magnetic_order": "none"}, "notes_on_the_results": {"notes": ["HSE06 with spin–orbit coupling wasn't run, since so plain a metal would have no gap with it either."]}, "run_times": {"this_property": ["HSE06 single point with band energies (14 atoms, 72 k-points, bands at 2 k-points): 60 s on 16 vCPUs (AMD EPYC)."]}}